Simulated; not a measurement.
{"formula": "Na6UO6", "space_group": "R-3", "property": "band gap", "method": {"name": "HSE06, without phonons or spin–orbit coupling, but for the values that name the coupling", "program": "dft", "known_error": "In our three tests on gaps that end in an empty f level, HSE06 without spin–orbit coupling lay 0 to 1.1 eV above the measured optical gap."}, "notes": ["The change that spin–orbit coupling makes to the gap is from HSE06 made self-consistent with it.", "Coordinates of k are in the reciprocal axes of the conventional cell."], "values": {"band_gap_eV": 4.22, "gap_type": "indirect, but nearly direct", "valence_top_at": "zone-boundary point k = (0.5, 0.5, 0)", "conduction_bottom_at": "zone-boundary point k = (0, 1, 0.5)", "least_direct_gap_eV": 4.25, "least_direct_gap_at": "zone-boundary point k = (0.5, 0.5, 0)", "band_gap_with_spin_orbit_eV": 3.9, "least_direct_gap_with_spin_orbit_eV": 3.91}, "structure": {"cell": {"a": 9.054, "c": 7.691}, "sites": [["Na", "18f", 0.0411, 0.2602, 0.6692], ["U", "3a", 0, 0, 0], ["O", "18f", 0.0486, 0.2091, 0.1592]], "relaxed_in": "r²SCAN", "starting_structure": "a guess, made by putting other elements into another crystal's structure, and relaxing or resizing it with learned potentials"}, "ground_state": {"method": "r²SCAN", "program": "dft", "energy_above_hull_meV_per_atom": 0, "band_gap_eV": 2.56, "band_gap_with_spin_orbit_eV": 2.25, "magnetic_order": "none"}, "run_times": {"this_property": ["HSE06 single point (13 atoms, 4×4×4 k-mesh): 17 s on 16 vCPUs (AMD EPYC).", "HSE06 single point with band energies (13 atoms, 3×3×3 k-mesh, bands at 2 k-points): 23 s on 16 vCPUs (Intel Xeon).", "HSE06+SOC single point with band energies (13 atoms, 3×3×3 k-mesh, bands at 2 k-points): 5.2 min on 16 vCPUs (Intel Xeon).", "Together these used 94 vCPU-minutes."]}}